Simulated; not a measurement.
{"formula": "Ca5Zn3", "space_group": "I4/mcm", "property": "dilute substitutional solute", "of": {"solute": "Nb"}, "method": {"name": "r²SCAN supercell, relaxed in a fixed cell and corrected for its strain", "program": "dft", "known_error": "In pure non-magnetic metals, plain r²SCAN missed 22 measured heats of solution by 0.13 eV on average and up to 0.5, 32 changes of volume by 0.6 Å³ and up to 3.8, with transition metals' the worst, and 18 bindings with a vacancy by 0.07 eV and up to 0.2, and all three heats at saturation were 0.3 to 0.7 eV too high; no compound was checked; no magnet was checked in this functional."}, "notes": ["One atom of Nb took the place of one of Ca or Zn in a ferromagnetic supercell of 48 atoms that repeats every 9.5 Å, and the atoms were relaxed in the fixed cell. Each of four unlike sites was calculated.", "An element's sites are numbered in the order in which the structure lists them."], "caution": "Some of these results are doubtful; see the notes after them.", "values": {"replaces": "Ca", "site": ["Ca", "4c", 0, 0, 0], "heat_of_solution_from_its_element_eV": 1.72, "chemical_potential_of_the_replaced_atom_for_that_heat_from_its_element_eV": -0.02, "heat_of_solution_at_saturation_eV": 1.72, "change_of_volume_Å3_per_solute_atom": -22.0, "solute_moment_μB": 1.6}, "structure": {"cell": {"a": 7.784, "c": 15.521}, "sites": [["Ca", "4c", 0, 0, 0], ["Ca", "16l", 0.1735, 0.6735, 0.1471], ["Zn", "4a", 0, 0, 0.25], ["Zn", "8h", 0.3868, 0.8868, 0]], "relaxed_in": "r²SCAN", "starting_structure": "a calculated one from the Materials Project"}, "ground_state": {"method": "r²SCAN", "program": "dft", "energy_above_hull_meV_per_atom": 0, "magnetic_order": "ferromagnetic"}, "notes_on_the_results": {"notes": ["Its heat of solution on Ca1 is 1.72 eV, counted from bcc Nb (space group Im-3m). That is for the growth of the host that favours the solute most, with a chemical potential, counted from the element at 0 K, of −0.02 eV for Ca, in equilibrium with solid CaZn (structure by analogy). The heat would be 2.00 eV on Ca2, 2.01 eV on Zn1 and 2.04 eV on Zn2, in the growth that favours each. None of the compounds of Nb that were calculated would form first in that growth, so the heat at saturation is the same. The higher the heat at saturation, the less dissolves.", "With the Nb on Ca1, relaxing moves the nearest atoms: 4 Zn by 0.32 Å inwards on average; 8 Ca by 0.10 to 0.20 Å inwards. The Nb stays on the site, and as nearest neighbours has 4 Zn at 2.80 to 2.83 Å and 8 Ca at 3.48 to 3.58 Å. By the cell's stress and the host's bulk modulus, each atom of Nb would shrink the crystal by 22.0 Å³, or 75% of a mean atom's volume. For the fixed cell's strain, 0.02 eV has been taken off its energy there. For a large misfit, larger cells changed the heats by up to 0.2 eV in our three tests, and may change them by more. The Nb has a moment of 1.63 μB, along the host's. It changes the crystal's net moment by −0.49 μB.", "On Ca2 the Nb would change the volume by −26.4 Å³, has a moment of 1.56 μB along the host's, and has 5 Zn at 2.84 to 2.95 Å and 4 Ca at 3.43 to 3.66 Å. On Zn1 it would change the volume by +10.7 Å³, has a moment of 2.96 μB along the host's, and has 10 Ca at 3.36 to 3.74 Å. On Zn2 it would change the volume by +8.3 Å³, has a moment of 1.81 μB along the host's, and has 1 Zn at 2.60 Å.", "No site between the atoms was calculated. Each cell was relaxed again after the Nb had been pushed 0.3 Å off its place, so that no symmetry could hold it. That gained no more than 0.02 eV. A lower form may still have been missed. Zero-point motion and the entropy of vibrations are left out.", "The real host may have no moments, and any that they induce on the solute would then be false too.", "The remaining notes are on the crystal's structure and ground state.", "DFT often gives a metal weak moments that the real one lacks, so this one's may not be real."]}, "run_times": {"this_property": ["Choice of a supercell: 2 s on 16 vCPUs (AMD EPYC).", "r²SCAN single point, 15 runs (spin-polarised): from 2.4 min (48 atoms, 15 k-points) to 25 min (48 atoms, 120 k-points) on 16 vCPUs (AMD EPYC), summing to 2.1 h.", "r²SCAN relaxation in a fixed cell, 12 runs (48 atoms, 15 k-points, spin-polarised): from 2.7 min to 8.4 min (both of those: 5 steps) on 16 vCPUs (AMD EPYC), summing to 57 min.", "Together these used 49 vCPU-hours.", "Its runs, timed or not, include those on the perfect crystal, but not any shared ones behind its elements' energies and its competing phases."]}}